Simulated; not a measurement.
{"formula": "GeS2", "space_group": "I-42d", "property": "relaxed structure and formation energy", "method": {"name": "r²SCAN", "program": "dft", "known_error": "On compounds other than oxides and halides in our tests, it missed measured formation enthalpies by 0.06 eV per atom and volumes by 1.6% on average. Its competing phases and elements may have used any of our builds. Put on one zero, their energies agreed within 0.13 meV per atom in nine of ten, but about one magnetic run in fifty ended in another state."}, "notes": ["A learned potential took the relaxation's first steps, and DFT finished it. No distortion of lower symmetry was looked for, except any that an order of spins or orbitals brings, so the crystal may be unstable against one.", "The hull is built from a list of measured and predicted phases of these elements, in the same method. Most of those were relaxed by a learned potential and then loosely by DFT, which in a few left the potential's cell as it was.", "The measured crystal that matches it was made under high pressure, and may be only metastable at normal pressure.", "The formation energy is relative to diamond Ge and orthorhombic S₈.", "A real form can lie above another if it is made at high pressure or temperature. DFT can also misrank two forms, as r²SCAN puts rutile above anatase, and hcp Co above bcc.", "The gap in r²SCAN is typically 20 to 30% too narrow, by our tests."], "caution": "Some of these results are doubtful; see the notes after them.", "values": {"formation_energy_eV_per_atom": -0.395, "energy_above_hull_meV_per_atom": 7, "cohesive_energy_eV_per_atom": 3.66, "band_gap_eV": 2.96, "gap_is_direct": false, "least_direct_gap_eV": 3.14, "density_g_per_cm3": 3.13, "volume_Å3_per_atom": 24.21, "magnetic_order": "none", "dimensions_of_bonding": 3, "is_polar": false, "nearest_neighbours_Å": {"Ge–S": 2.23}, "neighbours": {"Ge": "4 S at 2.23 Å [GeS₄ tetrahedron, angles 105 to 119°]", "S": "2 Ge at 2.23 Å (109° apart)"}, "shortest_distances_of_other_pairs_Å": {"Ge–Ge": 3.62}, "lowest_mixture_of_other_formulas": [{"formula": "Ge2S5", "space_group": "P-1", "share_of_atoms": 0.778, "formation_energy_eV_per_atom": -0.288, "structure_is_from": "the Materials Project"}, {"formula": "GeS", "space_group": "Pnma", "share_of_atoms": 0.222, "formation_energy_eV_per_atom": -0.257, "structure_is_from": "the Materials Project"}], "energy_above_that_mixture_meV_per_atom": -114}, "measured": ["Measured at an unlisted temperature: a = 5.480 Å and c = 9.143 Å (Science 149, 535, 1965; COD 1528803). That crystal was made under high pressure. The relaxed volume is 5.8% larger. In the measured cell, the relaxed fractional coordinates put every atom within 0.06 Å of its measured place.", "Measured on GeS2 (phase not stated): band gap 3.4 eV.", "Measured on GeS2 (phase not stated): cohesive energy 3.63 eV per atom (heats of formation).", "Measured on GeS2 (phase not stated): density 2.9 g/cm³.", "Measured on GeS2 (orthorhombic, Fdd2): density 2.94 g/cm³ (single crystal).", "Measured on GeS2 (orthorhombic, Fdd2): density 2.94 g/cm³ (287 K).", "Measured on GeS2 (phase not stated): formation enthalpy -125.4 kJ/mol (298 K).", "Measured on GeS2 (P21/c): formation enthalpy -125 kJ/mol (at 298 K, by fluorine bomb calorimetry).", "Measured on GeS2 (amorphous): optical gap 3.2 eV (298 K, approximate).", "Measured: volume 22.88 Å³/atom (diffraction)."], "structure": {"cell": {"a": 5.676, "c": 9.018}, "sites": [["Ge", "4a", 0, 0, 0], ["S", "8d", 0.2283, 0.25, 0.125]], "relaxed_in": "r²SCAN", "before_relaxation": {"source": "a measured one from the Crystallography Open Database", "space_group": "I-42d", "cell": {"a": 5.48, "c": 9.143}, "sites": [["Ge", "4a", 0, 0, 0], ["S", "8d", 0.2387, 0.25, 0.125]]}}, "notes_on_the_results": {"notes": ["Its volume ends 6% larger than in the measured structure from which it began, which is beyond the usual error.", "Through its 4 S, Ge shares corners with 4 Ge (Ge–S–Ge 109°).", "The crystal lies 7 meV per atom above another structure of this formula, a measured one (COD 2106673) in space group P2_1/c, whose strongest bonds, judged by their lengths, form layers. That structure has a formation energy of −0.402 eV per atom and 27.8 Å³ per atom, and is listed with 48 atoms in its primitive cell. On its own mesh of k-points, that structure's gap is 2.7 eV in r²SCAN.", "The relaxed crystal is itself among the listed phases, one from the Materials Project, and the Materials Project or the COD lists a sample in its space group.", "No moments survive from a start with parallel spins.", "The band gap is indirect, from Γ to a point near k = (0, 0, 0.92). The least direct gap lies at a point near k = (0.25, 0, 1). Here k is in the reciprocal axes of the conventional cell."]}, "run_times": {"relaxation_and_ground_state": ["r²SCAN single point, 2 runs (6 atoms): 4 s (245 k-points) and 8 s (75 k-points, spin-polarised) on 4 vCPUs.", "r²SCAN relaxation (6 atoms, 75 k-points, 5 steps): 6 s on 4 vCPUs (Intel Xeon 6975P-C).", "r²SCAN single point with band energies, 3 runs (6 atoms, 75 k-points): from 3 s (bands at 16 k-points) to 9 s (bands at 64 k-points) on 4 vCPUs, summing to 16 s.", "Together these used 2.3 vCPU-minutes."]}}